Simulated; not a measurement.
{"formula": "TlBiIn2Br6", "space_group": "P2_1/c", "property": "relaxed structure and formation energy", "method": {"name": "r²SCAN+rVV10", "program": "dft"}, "notes": ["A learned potential took the relaxation's first steps, and DFT finished it. No distortion of lower symmetry was looked for, except any that an order of spins or orbitals brings, so the crystal may be unstable against one.", "The values with spin–orbit coupling rest on a further run, with no atom moved. All the others leave it out. In our tests on four compounds of Pb, formation energies lay 0.12 eV per atom below measured enthalpies on average without the coupling, and 0.03 below with it.", "The hull is built from a list of measured and predicted phases of these elements, in the same method. Most of those were relaxed by a learned potential and then loosely by DFT, which in a few left the potential's cell as it was.", "Without spin–orbit coupling, which lowers free atoms of Tl, Pb, Bi and Po, the cohesive energy is too high.", "A label such as Br1 counts that element's sites, in the structure's order.", "Our list of phases has no other structure of this formula, so none was compared.", "Without spin–orbit coupling, the gap in r²SCAN+rVV10 of a compound of Pb, Bi or Po can be far wider than the real one, as it is in PbTe and Bi₂Te₃.", "With spin–orbit coupling a gap in r²SCAN+rVV10 is usually too narrow, so it needn't be nearer the real one than the gap without."], "structure": {"cell": {"a": 7.248, "b": 8.727, "c": 12.582, "beta": 119.98}, "sites": [["Tl", "2a", 0, 0, 0], ["Bi", "2d", 0.5, 0, 0.5], ["In", "4e", 0.1936, 0.0906, 0.7434], ["Br", "4e", 0.1186, 0.1577, 0.4522], ["Br", "4e", 0.2827, 0.7123, 0.4204], ["Br", "4e", 0.4239, 0.0726, 0.2594]], "relaxed_in": "r²SCAN+rVV10", "before_relaxation": {"source": "a calculated one from the Alexandria database", "space_group": "P2_1/c", "cell": {"a": 7.677, "b": 8.744, "c": 13.335, "beta": 121.52}, "sites": [["Tl", "2a", 0, 0, 0], ["Bi", "2d", 0.5, 0, 0.5], ["In", "4e", 0.1997, 0.077, 0.731], ["Br", "4e", 0.1401, 0.1647, 0.4565], ["Br", "4e", 0.2601, 0.7214, 0.4148], ["Br", "4e", 0.41, 0.0723, 0.2656]]}}, "values": {"formation_energy_eV_per_atom": -0.804, "energy_above_hull_meV_per_atom": 77, "cohesive_energy_eV_per_atom": 2.71, "band_gap_eV": 2.28, "gap_is_direct": true, "least_direct_gap_eV": 2.28, "density_g_per_cm3": 5.41, "volume_Å3_per_atom": 34.47, "magnetic_order": "none", "formation_energy_with_spin_orbit_eV_per_atom": -0.746, "band_gap_with_spin_orbit_eV": 1.58, "least_direct_gap_with_spin_orbit_eV": 1.58, "dimensions_of_bonding": 3, "is_polar": false, "nearest_neighbours_Å": {"Bi–Br": 2.86, "In–Br": 3.13, "Tl–Br": 3.24}, "neighbours": {"Tl": "6 Br (2 at 3.24, 2 at 3.25 and 2 at 3.27 Å) [TlBr₆ octahedron, angles 78 to 102°]", "Bi": "6 Br (2 at 2.86 and 4 at 2.87 Å) [BiBr₆ octahedron]", "In": "7 Br at 3.13 to 3.67 Å [1 more Br at 4.17 Å]", "Br1": "1 Bi at 2.87 Å, 3 In (1 at 3.21, 1 at 3.47 and 1 at 3.67 Å) and 1 Tl at 3.25 Å", "Br2": "1 Bi at 2.87 Å, 1 Tl at 3.27 Å and 2 In at 3.31 and 3.47 Å", "Br3": "1 Bi at 2.86 Å, 2 In at 3.13 and 3.34 Å and 1 Tl at 3.24 Å"}, "lowest_mixture_of_other_formulas": [{"formula": "TlInBr3", "space_group": "P-3", "share_of_atoms": 0.5, "formation_energy_eV_per_atom": -0.956, "structure_is_by_analogy": true}, {"formula": "InBr3", "space_group": "C2/m", "share_of_atoms": 0.4, "formation_energy_eV_per_atom": -1.007, "structure_is_from": "the Materials Project"}, {"formula": "Bi", "share_of_atoms": 0.1}], "energy_above_that_mixture_meV_per_atom": 77}, "notes_on_the_results": {"notes": ["Through its 6 Br, Tl shares faces with 2 In, edges with 2 In, and corners with 6 Bi and 4 In. Through its 6 Br, Bi shares edges with 6 In, and corners with 6 Tl and 2 In. Through its 7 Br, In shares a face with 1 Tl, edges with 1 Tl, 3 Bi and 3 In, and corners with 2 Tl, 1 Bi and 4 In.", "The formation energy is relative to hcp Tl, rhombohedral Bi, fcc In and solid Br₂.", "No moments survive from a start with parallel spins.", "The band gap is direct, at Γ."], "on_the_method": {"known_error": "On compounds with a large volume per atom in our tests, it missed measured formation enthalpies by 0.06 eV per atom and volumes by 1.7% on average. Its competing phases and elements may have used any of our builds. Put on one zero, their energies agreed within 0.13 meV per atom in nine of ten, but about one magnetic run in fifty ended in another state."}}, "run_times": {"relaxation_and_ground_state": ["The learned potential PET-MAD, first guess at the structure, which DFT may not use (20 atoms): 15 s on 4 vCPUs (AMD EPYC).", "r²SCAN+rVV10 single point (20 atoms, 12 k-points, spin-polarised): 6 s on 16 vCPUs (AMD EPYC).", "r²SCAN+rVV10 single point (20 atoms, 12 k-points): 12 s on 4 vCPUs (Intel Xeon).", "r²SCAN+rVV10 relaxation, 2 runs (20 atoms): 14 s (60 k-points, 2 steps) and 22 s (12 k-points, 8 steps) on 16 vCPUs (Intel Xeon).", "r²SCAN+rVV10 single point with band energies, 5 runs (20 atoms, 16 k-points): from 4 s (bands at 10 k-points) to 12 s (bands at 9 k-points) on 16 vCPUs, summing to 49 s.", "r²SCAN+rVV10+SOC single point with band energies, 2 runs (20 atoms, 12 k-points): 13 s (bands at 14 k-points) and 17 s (with a search for the band edges over many further k-points) on 16 vCPUs (AMD EPYC).", "Together these used 34 vCPU-minutes."]}}